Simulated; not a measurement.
{"formula": "NdRhSn", "space_group": "P-62m", "property": "optical response and colour of a metal", "method": {"name": "r²SCAN", "program": "our DFT code", "known_error": "In our tests on 21 metals, its reflectance near 633 nm missed the measured one by 4 percentage points in the median, but by 19 to 28 in copper, TiN and AuAl₂, and in an earlier test by 38 in VN."}, "notes": ["The spectrum is that of independent particles, without local fields or spin–orbit coupling. The free electrons' damping isn't calculated, but taken as 0.1 eV. The transitions between bands are smeared by 0.1 eV, and their lifetimes, which would smooth peaks and dips, are left out.", "A reflectance is a flat surface's at normal incidence, and the colour is that of its mirror reflection in daylight. They and ε are means over polarisations. The film is free-standing and has that mean ε, and the sunlight is AM1.5G. The sphere is far smaller than the wavelength, and a value for a range is a mean over photon energy. The dip is the lowest clear local minimum from 390 to 750 nm, and its place is only rough.", "The 4f electrons of Nd are held in the core, so every transition from or to them is missing.", "The lowest plasmon is taken as the first energy at which ε₁ rises through zero with an ε₂ under 2, or under 5 if that zero is sharp. The strongest peak of energy loss can lie far higher. Over 8 eV ε₁ often grazes zero, so the plasmon can be many eV wide, and another zero could have counted. Its energy hasn't been tested against measurement.", "The remaining notes are on the crystal's structure and ground state.", "Nd is calculated as trivalent, with its 4f electrons held in the core, so their moment and levels are left out. Its PAW file is pslibrary's, regenerated with an added f projector that was set by agreement with VASP.", "The ground state's values with spin–orbit coupling are our DFT code's without it, plus the changes that VASP finds in r²SCAN, since our DFT code can't add it with our PAW files that hold 4f electrons in the core."], "caution": "The crystal's structure or ground state is in some doubt; see the notes after the results.", "structure": {"cell": {"a": 7.447, "c": 4.165}, "sites": [["Nd", "3f", 0.4136, 0, 0], ["Rh", "1a", 0, 0, 0], ["Rh", "2d", "1/3", "2/3", 0.5], ["Sn", "3g", 0.7513, 0, 0.5]], "relaxed_in": "r²SCAN", "starting_structure": "a calculated one from the Materials Project"}, "values": {"unscreened_plasma_energy_of_free_electrons_eV": 2.95, "least_unscreened_plasma_energy_over_polarisations_eV": 2.7, "polarisation_of_plasmon_and_onset": "along c", "lowest_plasmon_eV": 14.27, "interband_onset_eV": null, "reflectance_percent": {"450 nm": 47, "550 nm": 53, "633 nm": 47, "650 nm": 46}, "permittivity_at_633_nm": {"ε1": 10, "ε2": 19}, "dip_in_reflectance": {"wavelength_nm": 440, "reflectance_percent": 45}, "interband_ε2": {"0.5 eV": 42, "0.75 eV": 26, "1 eV": 22, "1.25 eV": 22, "1.5 eV": 20, "2 eV": 20, "3 eV": 17, "5 eV": 9.4}, "colour_CIELAB": {"L*": 77, "a*": -6, "b*": 4, "C*": 7}, "sunlight_absorbed_by_an_opaque_piece_percent": 48, "daylight_through_a_10_nm_film_percent": 20, "width_of_hyperbolic_range_eV": 0.0, "absorption_of_a_small_sphere_in_water_um2_per_um3": {"400 to 700 nm": 12, "700 to 1350 nm": 5.8}, "mean_interband_ε2_from_800_to_2500_nm": 25}, "ground_state": {"method": "r²SCAN", "program": "our DFT code", "energy_above_hull_meV_per_atom": 0, "magnetic_order_without_4f_moments": "none"}, "notes_on_the_results": {"notes": ["The free electrons' plasma energy is 2.95 eV (2.7 across c and 3.4 along c). The plasmon is given for light polarised along c, where the crystal conducts best. That polarisation's ε₁ first rises through zero at 0.85 eV, but with an ε₂ of 13 that is too damped to count as a plasmon. The lowest zero that is sharp, or has little loss, is the plasmon at 14.27 eV.", "Up to 8 eV, the mean ε₂ of the transitions between bands has a local peak of 23 at 2.2 eV. For light polarised along c, the ε₂ of the transitions between bands is already over 1 at 0.3 eV, the lowest energy that is looked at, so no onset is given. A clear window, in which it stays under 1 just above the plasmon, is looked for only where the plasmon lies under 5 eV.", "At 633 nm, depending on the polarisation, it reflects 44% across c and 53% along c, a contrast of 8 points by the unrounded values.", "The absorption of a small sphere of it in water has no strong, clear peak between 0.5 and 5 eV, but rises to 55 μm² per μm³ by 5 eV. The sphere's plasmon needs ε₁ near −3.5 and a small ε₂.", "From 2.40 eV to 2.83 eV, ε₁ is negative for one polarisation and positive for another, and that is the widest of several such stretches. But to count as hyperbolic it has to be larger in size than ε₂ in both, and no such range is 0.05 eV wide. Within that stretch it comes nearest at 2.68 eV, where ε is 1.5 + 15i across c and −1.5 + 17i along c.", "The remaining notes are on the crystal's structure and ground state.", "Learned potentials relaxed some other structures of this formula and put them higher, and DFT didn't calculate them, so one may still be lower."]}, "run_times": {"this_property": ["Our DFT code, r²SCAN single point with independent-particle optics (9 atoms, 396 k-points, 87 empty bands): 32 min on 4 vCPUs (AMD EPYC)."]}}